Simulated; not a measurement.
{"formula": "YIrIn5", "space_group": "P4/mmm", "property": "electric field gradients and quadrupole couplings", "method": {"name": "r²SCAN", "program": "dft", "known_error": "These runs use's own PAW data, which differ from the ground state's."}, "notes": ["The gradients are for atoms at rest. Vzz is the tensor's principal value of largest size. A coupling is the size of eQVzz/h, for the isotope's tabulated quadrupole moment Q (Stone, IAEA, INDC(NDS)-0833, 2021). A site's number counts its element's sites in the structure's order.", "Spin–orbit coupling is left out, which can move the gradients at and beside Ir and In. In our tests it moved some heavy elements' by next to nothing, and Bi's in Bi₂Se₃ by over half.", "At Y, In1 and In2, a coarser mesh of k-points may change the gradient by up to a quarter, or by 0.04 × 10²¹ V/m² where it is small."], "caution": "Some of these results are doubtful; see the notes after them.", "values": {"sites": {"Y": {"Vzz_1e21_V_per_m2": -0.38, "asymmetry": 0.0}, "Ir": {"Vzz_1e21_V_per_m2": 4.42, "asymmetry": 0.0, "Vzz_axis": "along c", "isotope": "191Ir", "quadrupole_coupling_size_MHz": 87.2, "highest_NQR_line_MHz": 43.6}, "In1": {"Vzz_1e21_V_per_m2": 7.09, "asymmetry": 0.0, "isotope": "115In", "quadrupole_coupling_size_MHz": 132, "highest_NQR_line_MHz": 22.0}, "In2": {"Vzz_1e21_V_per_m2": 22.4, "asymmetry": 0.47, "isotope": "115In", "quadrupole_coupling_size_MHz": 419, "highest_NQR_line_MHz": 68.5}}}, "structure": {"cell": {"a": 4.644, "c": 7.444}, "sites": [["Y", "1a", 0, 0, 0], ["Ir", "1b", 0, 0, 0.5], ["In", "1c", 0.5, 0.5, 0], ["In", "4i", 0, 0.5, 0.3012]], "relaxed_in": "r²SCAN", "starting_structure": "a calculated one from the Open Quantum Materials Database"}, "ground_state": {"method": "r²SCAN", "program": "dft", "energy_above_hull_meV_per_atom": 0, "magnetic_order": "none"}, "notes_on_the_results": {"notes": ["At Ir, a coarser mesh of k-points changes the gradient by 11%.", "By Löwdin's projections in the DFT code, Ir's d orbitals hold 8.24 electrons, and dxy + dx²−y² − (dxz + dyz)/2 − dz² is −0.01, with z along the axis of Vzz. These counts move charge from anions to cations, so they compare only between sites with like neighbours, and to about 0.03 electron. A positive imbalance makes Vzz more positive, but uneven p orbitals, which aren't counted, often outweigh it.", "The gradient at Ir is less sure than the known error says."]}, "run_times": {"this_property": ["r²SCAN single point with electric field gradients (7 atoms, 2,592 k-points): 35 s on 4 vCPUs (Intel Xeon).", "r²SCAN single point with electric field gradients on a coarser k-mesh as a check (7 atoms, 1,210 k-points): 39 s on 4 vCPUs (Intel Xeon).", "r²SCAN single point (7 atoms, 576 k-points): 21 s on 4 vCPUs (AMD EPYC).", "Together these used 6.3 vCPU-minutes."]}}